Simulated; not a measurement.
{"formula": "Tl2MoO4", "space_group": "C2", "property": "spin–orbit splittings at the band edges", "method": {"name": "r²SCAN with spin–orbit coupling", "program": "dft", "known_error": "In our tests on 11 semiconductors with no atom heavier than tellurium, r²SCAN's split-off energies were typically 5% under the measured ones (in Carrier and Wei, arXiv:cond-mat/0403409), while its gaps are usually too narrow, and its spin splittings have had only one test against measurement (Sakano et al., arXiv:1205.3005)."}, "notes": ["The bands, and so the gap, were made self-consistent with spin–orbit coupling, with no atom moved.", "Coordinates of k are in the reciprocal axes of the conventional cell.", "The remaining notes are on the crystal's structure and ground state.", "In a wide-gap oxide of Ti, V, Nb, Ta, Mo or W, the gap in r²SCAN is typically 0 to 15% below the measured edge of absorption, by our tests.", "With spin–orbit coupling a gap in r²SCAN is usually too narrow, so it needn't be nearer the real one than the gap without."], "values": {"r²SCAN_gap_without_the_coupling_eV": 3.51, "r²SCAN_gap_with_the_coupling_eV": 3.33, "valence_top_at": "Γ", "conduction_bottom_at": "near k = (0.58, 0.25, −0.37)", "valence_spin_splitting_meV": 0, "valence_spin_splitting_coefficient_α_eV_Å": "under 0.05", "conduction_spin_splitting_meV": 100}, "structure": {"cell": {"a": 10.454, "b": 6.498, "c": 8.046, "beta": 91.41}, "sites": [["Tl", "2a", 0, 0, 0], ["Tl", "2b", 0, 0.0422, 0.5], ["Tl", "4c", 0.164, 0.4974, 0.8183], ["Mo", "4c", 0.1609, 0.5194, 0.3075], ["O", "4c", 0.0506, 0.7259, 0.3024], ["O", "4c", 0.0841, 0.3151, 0.1973], ["O", "4c", 0.1981, 0.4369, 0.5125], ["O", "4c", 0.1973, 0.0928, 0.7943]], "relaxed_in": "r²SCAN", "starting_structure": "a calculated one from the Materials Project"}, "ground_state": {"method": "r²SCAN", "program": "dft", "energy_above_hull_meV_per_atom": 0, "magnetic_order": "none"}, "notes_on_the_results": {"notes": ["Without the coupling, neither edge is a threefold level that lies clear of the other bands, so no split-off energy is given.", "Spins at the valence edge: the band's two branches lie within 1 meV of each other. Near Γ they have no splitting that is linear in k, or one with a coefficient under 0.05 eV Å. The fit gives about 0.044, which is too small to be resolved here.", "Spins at the conduction edge: the band's two branches lie 100 meV apart. The edge is a valley away from the k-points at which time reversal makes them meet, so it has no linear coefficient. Of such points the band comes nearest to the edge at the zone-boundary point k = (0.5, 0.5, −0.5), 100 meV higher, near which its branches part by 2αk, with α of 0.38 eV Å roughly along [3 −1 2], 0.27 roughly along [1 1 −3], and next to nothing at right angles to both."]}, "run_times": {"this_property": ["r²SCAN+SOC single point with band energies (14 atoms, 36 k-points, with a search for the band edges over many further k-points): 58 s on 16 vCPUs (AMD EPYC)."]}}